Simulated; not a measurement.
{"material": "4 layers of WSe₂, stacked as AbA BcB CbC BaB", "series": ["4 layers of WSe₂: the stacking changes"], "method": "Plane-wave PAW DFT in VASP, with static nuclei and a dipole correction, for a free-standing stack. It's relaxed in r²SCAN+rVV10 at 380 eV and 12×12 k-points, and again in each of rev-vdW-DF2, optB86b-vdW and LDA, on that method's own lattice. The lattice is the lone layer's. HSE06-D3(BJ) gives single points on the r²SCAN+rVV10 structures, at 350 eV and 6×6 k-points. Levels are generalised Kohn–Sham ones, on the mesh and the lines of symmetry, or for HSE06 on its mesh and at the main method's edges and valleys. Spin–orbit coupling is left out unless it's named, and starts with spin were tried in r²SCAN+rVV10. Each layer's type of structure is assumed, and it may never have been made in that form. The stacking is chosen, and keeps its threefold symmetry. It needn't be the lowest. The FFT grids are set by hand, so that compared runs share them, and VASP warns wherever one is under its accurate size.", "definitions": "A stacking's letters are its planes' sites from the bottom, with capitals for the anions and a space between layers. Two layers are parallel if the sites run the same way from the first plane of each to its second. The binding energy is against the layers alone on the same lattice, per area of one interface, and a spacing is between the facing planes of atoms. The potential's step is the electrostatic potential in the vacuum above less that below, and so is positive where the dipole points up. An electron's vacuum level is that much higher below than above. The polarisation is the dipole per area, which is ε₀ times the step. The moved electrons are those that cross the middle of a gap as the layers are put together.", "known_errors": ["Against measurements, r²SCAN+rVV10's mean absolute error, as a share of their mean, is 16% for the steps of BN's and four dichalcogenides' parallel stacks of 2 to 6 layers (chiefly Wang et al., arXiv:2108.07659, and Cao et al., arXiv:2407.20303; 14 values, mostly too low; 18% in changes between like cases, with 13 of 16 the right way; mark met); 0.3% for hexagonal layers' lattice constants, against their bulk crystals' (11 values, mostly too high; 2.2% in changes between like cases, with 53 of 53 the right way; mark met); 1.6% for the distances between layers' middles, against their bulk crystals' (13 values, mostly too high; 3.4% in changes between like cases, with 67 of 67 the right way; mark met). The marks are our own, and were set beforehand.", "r²SCAN+rVV10's steps are 10% off measured ones in bilayers and 20% in thicker stacks, for BN and dichalcogenides. It puts MoS₂'s above those of WS₂, MoSe₂ and WSe₂, where the one study of all four puts it lowest.", "The LDA has no long-range dispersion. Its binding energies in an early sample of bilayers differ from r²SCAN+rVV10's by 34% (144 cases, mostly below, and 50% at worst).", "Band edges and gaps weren't checked against measurements. These methods' gaps, HSE06's included, are usually under a free layer's quasiparticle gap."], "layers": [{"layer": "WSe₂", "structure": "trigonal prismatic (H)", "r²SCAN+rVV10": {"own_lattice_constant_A": 3.303, "strain_percent": 0.0, "size_of_its_own_step_V": 0.0}}], "each_layer_against_the_one_below": ["parallel", "antiparallel", "parallel"], "lattice_constant_A": {"r²SCAN+rVV10": 3.303, "rev-vdW-DF2": 3.299, "optB86b-vdW": 3.297, "LDA": 3.252}, "binding_energy_meV_per_A2": {"r²SCAN+rVV10": 22.03, "LDA": 12.78}, "spacings_from_the_bottom_A": {"r²SCAN+rVV10": [3.279, 3.26, 3.279], "rev-vdW-DF2": [3.184, 3.176, 3.185], "optB86b-vdW": [3.199, 3.19, 3.2], "LDA": [3.081, 3.071, 3.083]}, "potential's_step_mV": {"r²SCAN+rVV10": -96.1, "rev-vdW-DF2": -106.7, "optB86b-vdW": -101.1, "LDA": -132.4, "HSE06-D3(BJ)": -90.3}, "methods_agree_on_its_sign": "yes", "polarisation_pC_per_m": {"r²SCAN+rVV10": -0.851, "rev-vdW-DF2": -0.945, "optB86b-vdW": -0.895, "LDA": -1.172, "HSE06-D3(BJ)": -0.8}, "rise_of_the_mean_potential_at_the_atoms_from_each_layer_to_the_next_mV": {"r²SCAN+rVV10": [-39.6, -1.2, -53.9], "rev-vdW-DF2": [-42.0, -1.6, -61.2], "rev-vdW-DF2 with spin–orbit coupling": [-41.8, -1.9, -60.2], "optB86b-vdW": [-40.1, -1.6, -57.5], "LDA": [-50.6, -2.4, -76.7], "HSE06": [-36.7, -1.0, -51.5]}, "electrons_moved_up_across_each_gap_1e12_per_cm2": {"r²SCAN+rVV10": [1.34, -0.03, 1.49]}, "gap_eV": {"r²SCAN+rVV10": 1.275, "rev-vdW-DF2": 1.083, "rev-vdW-DF2 with spin–orbit coupling": 0.958, "optB86b-vdW": 1.109, "LDA": 1.0, "HSE06": 1.67}, "valence_and_conduction_edges_against_the_vacuum_above_eV": {"r²SCAN+rVV10": [-5.133, -3.858], "rev-vdW-DF2": [-5.156, -4.074], "rev-vdW-DF2 with spin–orbit coupling": [-5.085, -4.127], "optB86b-vdW": [-5.118, -4.009], "LDA": [-5.147, -4.147], "HSE06": [-5.306, -3.636]}, "their_places": {"r²SCAN+rVV10": ["Γ, with 7%, 35%, 44% and 14% on the layers from the bottom", "0.53 of the way from Γ to K, with 19%, 38%, 35% and 9% on the layers from the bottom"], "rev-vdW-DF2 with spin–orbit coupling": ["K, with 0%, 0%, 1% and 99% on the layers from the bottom", "0.56 of the way from Γ to K, with 37%, 46%, 15% and 2% on the layers from the bottom"], "HSE06": ["Γ, with 7%, 36%, 43% and 14% on the layers from the bottom", "0.53 of the way from Γ to K, with 18%, 38%, 35% and 9% on the layers from the bottom"]}, "r²SCAN+rVV10_structure": {"cell_A": [[2.8606, -1.6516, 0.0], [2.8606, 1.6516, 0.0], [0.0, 0.0, 37.0]], "fractional_positions": {"Se": "0.0000 0.0000 0.1870; 0.0000 0.0000 0.2772; 0.3333 0.3333 0.3658; 0.3333 0.3333 0.4559; 0.6667 0.6667 0.5441; 0.6667 0.6667 0.6342; 0.3333 0.3333 0.7228; 0.3333 0.3333 0.8130", "W": "0.3333 0.3333 0.2321; 0.6667 0.6667 0.4108; 0.3333 0.3333 0.5891; 0.0000 0.0000 0.7679"}}, "run_times": ["r²SCAN+rVV10 relaxation in VASP, 3 runs (3 atoms): 64 to 145 s each on 8 vCPUs (AMD EPYC).", "r²SCAN+rVV10 relaxation in VASP (12 atoms): 643 s on 16 vCPUs (AMD EPYC).", "r²SCAN+rVV10 single point and bands in VASP (12 atoms): 181 s on 32 vCPUs (AMD EPYC).", "rev-vdW-DF2 relaxation in VASP, 3 runs (3 to 12 atoms): 63 to 229 s each on 8 vCPUs (AMD EPYC).", "rev-vdW-DF2 single point and bands in VASP (12 atoms): 145 s on 16 vCPUs (AMD EPYC).", "rev-vdW-DF2 single point and bands with spin–orbit coupling in VASP (12 atoms): 478 s on 32 vCPUs (Intel Xeon).", "optB86b-vdW relaxation in VASP, 3 runs (3 to 12 atoms): 81 to 232 s each on 8 vCPUs (AMD EPYC, Intel Xeon).", "optB86b-vdW single point and bands in VASP (12 atoms): 141 s on 16 vCPUs (AMD EPYC).", "LDA relaxation in VASP, 3 runs (3 to 12 atoms): 29 to 232 s each on 8 vCPUs (AMD EPYC).", "LDA single point and bands in VASP (12 atoms): 137 s on 16 vCPUs (AMD EPYC).", "r²SCAN+rVV10 single points with spin in VASP (12 atoms): 1,017 s on 16 vCPUs (AMD EPYC).", "r²SCAN+rVV10 single points of the layers, together and alone, in VASP (12 atoms): 610 s on 16 vCPUs (AMD EPYC).", "HSE06-D3(BJ) single point in VASP (12 atoms): 919 s on 32 vCPUs (Intel Xeon)."]}